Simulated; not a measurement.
{"formula": "AgB3O5", "space_group": "Pna2_1", "property": "effective masses", "method": {"name": "r²SCAN without spin–orbit coupling or phonons, as the bare bands' conductivity masses, averaged over each edge's carriers at 300 K", "program": "The DFT code and BoltzTraP2 26.3.1", "known_error": "We have no test on bands as narrow as its holes', whose masses depend strongly on the functional, and whose real carriers often hop as small polarons, while in our tests the electrons' masses of 12 semiconductors were 8% off HSE06's."}, "notes": ["A carrier's mass is the harmonic mean over directions.", "The distance to the next band is the least at one k-point, among the states within 0.1 eV of the edge.", "Values are capped at 50 mₑ. A heavier mass is only rough, and the interpolation's noise can make it far too light.", "Coordinates of k are in the reciprocal axes of the conventional cell.", "The remaining notes are on the crystal's structure and ground state.", "r²SCAN puts Cu's and Ag's filled d levels too high, so such a compound's gap is typically 0.8 to 1.5 eV too narrow, and can close."], "values": {"electron_mass_mₑ": 0.95, "electron_masses_by_direction_mₑ": {"along c": 0.79, "along b": 1.0, "along a": 1.1}, "electron_density_of_states_mass_mₑ": 0.92, "effective_density_of_conduction_states_at_300_K_per_cm3": 2.2e+19, "conduction_bottom_at": "Γ", "distance_to_the_next_conduction_band_eV": 0.28, "hole_mass_mₑ": 11, "hole_masses_by_direction_mₑ": {"along c": 5.9, "along b": 10, "along a": "over 50"}, "hole_density_of_states_mass_mₑ": 17, "effective_density_of_valence_states_at_300_K_per_cm3": 1.7e+21, "valence_top_at": "near k = (0.5, 0.38, 0.45)", "distance_to_the_next_valence_band_eV": 0.0}, "structure": {"cell": {"a": 10.349, "b": 8.317, "c": 3.874}, "sites": [["Ag", "4a", 0.0776, 0.0877, 0], ["B", "4a", 0.028, 0.3981, 0.4226], ["B", "4a", 0.1636, 0.7447, 0.1554], ["B", "4a", 0.1861, 0.4584, 0.9647], ["O", "4a", 0.035, 0.7448, 0.0617], ["O", "4a", 0.0727, 0.5072, 0.7214], ["O", "4a", 0.1324, 0.3518, 0.2137], ["O", "4a", 0.2058, 0.8882, 0.2849], ["O", "4a", 0.2352, 0.6095, 0.1166]], "relaxed_in": "r²SCAN", "starting_structure": "a calculated one from the Materials Project"}, "ground_state": {"method": "r²SCAN", "program": "dft", "energy_above_hull_meV_per_atom": 7, "magnetic_order": "none"}, "notes_on_the_results": {"notes": ["Holes, whose edge lies at a point near k = (0.5, 0.38, 0.45): 5.91 mₑ along c, 10.4 along b and 95 along a, with a harmonic mean of 10.9. Their density-of-states mass, with all bands and valleys, is 16.7 mₑ. At the edge's own wavevector, the next band lies 0.02 eV lower. Among the states within 0.1 eV of the edge, that vertical distance falls to zero.", "The remaining notes are on the crystal's structure and ground state.", "The crystal lies 7 meV per atom above another structure of this formula, one built by analogy with a form of LiB₃O₅, in space group Pna2_1 too but 11% larger in volume."]}, "run_times": {"this_property": ["r²SCAN single point with band energies, 5 runs (36 atoms, 36 k-points): from 14 s (bands at 40 k-points) to 61 s (bands at 320 k-points) on 16 vCPUs (AMD EPYC), summing to 3.2 min.", "r²SCAN single point with band energies, 2 runs (36 atoms, 36 k-points): 14 s (bands at 1 k-point) and 19 s (bands at 6 k-points) on 4 vCPUs (AMD EPYC).", "BoltzTraP2, band interpolation and Boltzmann transport (36 atoms, 10 bands, 417 irreducible k-points): 11 s on 4 vCPUs (AMD EPYC).", "Together these used 54 vCPU-minutes."]}}